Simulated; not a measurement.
{"formula": "GeV2I6", "space_group": "C2/m", "property": "electric field gradients and quadrupole couplings", "method": {"name": "r²SCAN+U+rVV10 (U = 1 eV on V)", "program": "dft", "known_error": "In our tests on 74 crystals, none a known magnet or with a U, 83 quadrupole couplings lay typically 10% from the measured ones, but small ones can be far off, and in four salts with nearly degenerate d orbitals Fe's Mössbauer splittings were mostly 1.6 to 3 times too large."}, "notes": ["The gradients are for atoms at rest. Vzz is the tensor's principal value of largest size. A coupling is the size of eQVzz/h, for the isotope's tabulated quadrupole moment Q (Stone, IAEA, INDC(NDS)-0833, 2021). A site's number counts its element's sites in the structure's order.", "Spin–orbit coupling is left out, which can move the gradients at and beside I. In our tests it moved some heavy elements' by next to nothing, and Bi's in Bi₂Se₃ by over half.", "The gradients are those of the magnetic state, whose order, uneven filling of the orbitals or slight distortion can give a site a gradient or an asymmetry that the structure's symmetry forbids. Where it makes a site's atoms differ, the largest is given. An NQR line leaves out the hyperfine field of that order, which would split it.", "The remaining notes are on the crystal's structure and ground state.", "In our tests on five chlorides and bromides, the gap in r²SCAN with a U was up to 1.5 eV too narrow.", "r²SCAN+U+rVV10 can choose the wrong magnetic order, or give one to a crystal that really has none."], "caution": "The crystal's structure or ground state is in some doubt; see the notes after the results.", "structure": {"cell": {"a": 15.392, "b": 4.137, "c": 9.883, "beta": 105.52}, "sites": [["Ge", "2a", 0, 0, 0], ["V", "4i", 0.3328, 0, 0.6655], ["I", "4i", 0.0341, 0, 0.3113], ["I", "4i", 0.3006, 0, 0.3661], ["I", "4i", 0.3565, 0, 0.9641]], "relaxed_in": "r²SCAN+U+rVV10 (U = 1 eV on V)", "starting_structure": "a calculated one from the Alexandria database"}, "values": {"sites": {"Ge": {"Vzz_1e21_V_per_m2": 0.75, "asymmetry": 0.16, "isotope": "73Ge", "quadrupole_coupling_size_MHz": 3.53, "highest_NQR_line_MHz": 0.588}, "V": {"Vzz_1e21_V_per_m2": 0.31, "asymmetry": 0.02, "isotope": "51V", "quadrupole_coupling_size_MHz": 0.386, "highest_NQR_line_MHz": 0.083}, "I1": {"Vzz_1e21_V_per_m2": -7.07, "asymmetry": 0.75, "Vzz_axis": "at 47° to its shortest bond (to V)", "isotope": "127I", "quadrupole_coupling_size_MHz": 118, "highest_NQR_line_MHz": 32.4}, "I2": {"Vzz_1e21_V_per_m2": -7.08, "asymmetry": 0.07, "Vzz_axis": "at 57° to its shortest bond (to V)", "isotope": "127I", "quadrupole_coupling_size_MHz": 118, "highest_NQR_line_MHz": 35.3}, "I3": {"Vzz_1e21_V_per_m2": -6.26, "asymmetry": 0.8, "Vzz_axis": "at 14° to its shortest bond (to V)", "isotope": "127I", "quadrupole_coupling_size_MHz": 104, "highest_NQR_line_MHz": 28.5}}}, "ground_state": {"method": "r²SCAN+U+rVV10", "program": "dft", "energy_above_hull_meV_per_atom": 5, "magnetic_order": "ferromagnetic", "kind_of_order_is_decided_in_this_method": false}, "notes_on_the_results": {"notes": ["By Löwdin's projections, I1's p orbital along the axis of Vzz holds 1.82 electrons, and the two across it 1.74 each on average; I2's p orbital along the axis of Vzz holds 1.83 electrons, and the two across it 1.78 each on average; I3's p orbital along the axis of Vzz holds 1.80 electrons, and the two across it 1.70 each on average. These counts move charge from anions to cations, so they compare only between sites with like neighbours, and to about 0.03 electron. In our tests an imbalance of under 0.2 electron followed the gradient poorly.", "The remaining notes are on the crystal's structure and ground state.", "The magnetic order is undecided, since the lowest states are too close to rank with confidence.", "The gap depends on the order: in r²SCAN+U+rVV10 and on the same k-points, another state, with opposed spins and no net moment, has a gap that is 0.14 eV wider."]}, "run_times": {"this_property": ["r²SCAN+U+rVV10 single point with electric field gradients (9 atoms, 160 k-points, spin-polarised): 65 s on 16 vCPUs (Intel Xeon).", "r²SCAN+U+rVV10 single point (9 atoms, 160 k-points, spin-polarised): 40 s on 16 vCPUs (Intel Xeon).", "Together these used 28 vCPU-minutes."]}}